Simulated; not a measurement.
{"formula": "LaCuW2O8", "space_group": "P-1", "property": "Seebeck coefficient against doping and temperature", "of": {"carriers": "electrons"}, "method": {"name": "Boltzmann equation at a constant relaxation time, on HSE06's bands with spin–orbit coupling, as our own script fitted them to its levels and r²SCAN's", "program": "The DFT code and BoltzTraP2 26.3.1", "known_error": "In our only tests with gaps over 1 eV in r²SCAN, on three oxides and TiCoSb, whose gaps reach 2.2 eV, it fell short of all 14 measured coefficients, typically by a third."}, "notes": ["BoltzTraP2 interpolated the bands from 203 k-points that symmetry leaves distinct, and misses further points near the edges by about 1 meV.", "Each mass is that of one parabolic band with as many electrons and the same conductivity or Seebeck coefficient.", "The values without an axis are for grains of all orientations side by side. In so low a symmetry the axes are the conductivity's principal ones, which are found anew at each doping and temperature.", "While one sign of carrier conducts, the coefficient depends on how the relaxation time changes with energy, and not on its length. The second set of values has scattering in proportion to the density of states, which in doped crystals missed measurements by more, nearly always falling short, and sometimes had the wrong sign.", "The highest power factor is sought among the dopings of 10¹⁷ to 10²¹ per cm³ that give the coefficient the carriers' own sign, and leave the Fermi level within 0.5 eV of the gap.", "Doping only moves the Fermi level in the static crystal's bands, which is crude at 10²¹ per cm³. Phonon drag and polarons are left out, and whether the crystal can be so doped or so heated isn't calculated.", "The remaining notes are on the crystal's structure and ground state.", "r²SCAN binds monovalent Cu in oxides too weakly against divalent Cu and the metal, by about 0.1 eV for each Cu atom in our test against measurement. So it makes Cu₂O unstable against CuO and Cu, though the real one is stable.", "r²SCAN puts Cu's and Ag's filled d levels too high, so such a compound's gap is typically 0.8 to 1.5 eV too narrow, and can close."], "values": {"net_doping_per_cm3": [1e+18, 1e+19, 1e+20, 1e+21], "seebeck_coefficient_microvolt_per_K": {"300 K": [-701, -503, -305, -110], "600 K": [-738, -540, -341, -135], "900 K": [-757, -559, -360, -155]}, "seebeck_coefficient_with_scattering_by_density_of_states_microvolt_per_K": {"300 K": [-658, -460, -264, -79], "600 K": [-717, -519, -320, -119], "900 K": [-745, -546, -348, -146]}, "seebeck_coefficient_by_axis_microvolt_per_K": {"best conducting": {"300 K": [-704, -506, -308, -111], "600 K": [-738, -540, -340, -133], "900 K": [-753, -555, -356, -149]}, "second": {"300 K": [-703, -505, -307, -109], "600 K": [-740, -542, -343, -137], "900 K": [-764, -565, -366, -164]}, "third": {"300 K": [-673, -475, -278, -99], "600 K": [-735, -537, -339, -140], "900 K": [-769, -571, -373, -174]}}, "conductivity_over_relaxation_time_1e18_per_ohm_m_s": {"300 K": [0.0061, 0.061, 0.6, 4.9], "600 K": [0.0038, 0.038, 0.37, 3.1], "900 K": [0.0026, 0.026, 0.26, 2.2]}, "conductivity_over_relaxation_time_by_axis_1e18_per_ohm_m_s": {"best conducting": {"300 K": [0.012, 0.12, 1.2, 10], "600 K": [0.0077, 0.076, 0.75, 6.3], "900 K": [0.0053, 0.053, 0.52, 4.4]}, "second": {"300 K": [0.0045, 0.045, 0.44, 3.7], "600 K": [0.0028, 0.028, 0.28, 2.3], "900 K": [0.002, 0.02, 0.2, 1.7]}, "third": {"300 K": [0.0016, 0.016, 0.16, 1.1], "600 K": [0.0009, 0.009, 0.088, 0.71], "900 K": [0.00064, 0.0064, 0.063, 0.54]}}, "fermi_level_above_the_conduction_band_bottom_eV": {"300 K": [-0.16, -0.1, -0.04, 0.04], "600 K": [-0.37, -0.25, -0.13, 0.01], "900 K": [-0.59, -0.41, -0.23, -0.04]}, "conductivity_mass_in_electron_masses": {"300 K": [4.6, 4.6, 4.7, 5.7], "600 K": [7.4, 7.4, 7.6, 9.0], "900 K": [11, 11, 11, 13]}, "seebeck_mass_in_electron_masses": {"300 K": [5.0, 5.0, 4.9, 4.0], "600 K": [3.3, 3.3, 3.3, 2.6], "900 K": [2.6, 2.6, 2.5, 2.1]}, "highest_power_factor_over_relaxation_time_1e10_W_per_m_K2_s": {"300 K": 7.9, "600 K": 6.8, "900 K": 5.8}, "doping_at_that_power_factor_per_cm3": {"300 K": 4e+20, "600 K": 5e+20, "900 K": 6e+20}, "seebeck_coefficient_at_that_power_factor_microvolt_per_K": {"300 K": -184, "600 K": -202, "900 K": -201}, "gap_of_these_bands_eV": 2.64}, "structure": {"cell": {"a": 7.235, "b": 7.453, "c": 7.653, "alpha": 115.33, "beta": 115.44, "gamma": 90.98}, "sites": [["La", "2i", 0.1797, 0.2823, 0.4537], ["Cu", "2i", 0.2252, 0.6914, -0.0341], ["W", "2i", 0.2703, 0.2999, 0.0312], ["W", "2i", 0.3565, 0.9002, 0.7074], ["O", "2i", 0.052, 0.3092, 0.0883], ["O", "2i", 0.1495, 0.9962, 0.8041], ["O", "2i", 0.1802, 0.6476, 0.5567], ["O", "2i", 0.1987, 0.371, 0.8189], ["O", "2i", 0.2942, 0.9856, 0.5136], ["O", "2i", 0.3883, 0.1683, 0.2531], ["O", "2i", 0.4611, 0.5292, 0.2636], ["O", "2i", 0.4814, 0.8261, 0.0116]], "relaxed_in": "r²SCAN", "starting_structure": "a measured one from the Crystallography Open Database"}, "ground_state": {"method": "r²SCAN", "program": "dft", "energy_above_hull_meV_per_atom": 13, "magnetic_order": "none"}, "notes_on_the_results": {"notes": ["The bands are r²SCAN's, corrected by a fit to HSE06's own levels at 37 k-points. Near the edges the fit misses a point that is left out of it by about 3 meV, on average.", "The bands have a gap of 2.64 eV, against a gap of 1.45 eV in r²SCAN with spin–orbit coupling. HSE06 places f bands only roughly, so these results would be unreliable if the narrow f bands of La lay near a band edge, which this calculation doesn't tell.", "Within 0.3 eV of their bottom, the conduction bands have minima at a point near k = (0.22, −0.25, 0.3) (2 valleys) and at Γ (one valley, 0.26 eV higher). Here k is in the reciprocal axes of the conventional cell. Valleys with a barrier of under 15 meV between them count as one."]}, "run_times": {"this_property": ["r²SCAN+SOC single point with band energies, 6 runs (24 atoms, 36 k-points): from 23 s (bands at 7 k-points) to 56 s (bands at 63 k-points) on 16 vCPUs (AMD EPYC), summing to 4.4 min.", "Gaussian-process model of a hybrid's correction to the bands, 3 runs: 2 to 3 s each on 4 vCPUs (AMD EPYC), summing to 7 s.", "HSE06+SOC single point with band energies, 4 runs (24 atoms, 12 k-points, light settings): from 78 s (bands at 6 k-points) to 88 s (bands at 9 k-points) on 32 vCPUs (AMD EPYC), summing to 5.5 min.", "BoltzTraP2, band interpolation and Boltzmann transport (24 atoms, 17 bands, 203 irreducible k-points): 4 s on 4 vCPUs (AMD EPYC).", "BoltzTraP2, band interpolation and search for valleys (24 atoms, 17 bands, 203 irreducible k-points): 2 s on 4 vCPUs (AMD EPYC).", "Together these used 4.1 vCPU-hours."]}}